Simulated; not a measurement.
{"material": "rutile TiO₂ with 1 Zr for Ti in 8 formula units, as a (101) film clamped to the lattice of RuO₂", "wanted": "its permittivity, soft modes and gap, as a capacitor's dielectric", "series": ["rutile TiO₂ with 1 Zr for Ti in 8 formula units, as a (hkl) film clamped to the lattice of RuO₂: the film's plane changes", "rutile TiO₂ with 1 Zr for Ti in 8 formula units, as a (101) film clamped to the lattice of an electrode: the electrode changes", "rutile TiO₂ with 1 M for Ti in 8 formula units, as a (101) film clamped to the lattice of RuO₂: M changes"], "method": "Plane-wave PAW DFT in VASP 6.6.1 (a patched build, r10 and r13), at 0 K and without spin, in a neutral periodic cell, Ti₇ZrO₁₆. It has a cutoff of 600 eV, mostly the GW potentials, a correction for Pulay stress, and 16 k-points, moved a quarter of a step off Γ. The learned potential PET-MAD searched for distortions from 33 shaken starts, and PBEsol relaxed its lowest 2 minima and went on from the lowest. Each functional relaxed the atoms and the lattice itself, and went on downhill wherever a vibration at Γ was unstable, alone or with a strain, whose stiffness was taken from the learned potential. So only distortions with this cell's period were tried. The film is a bulk cell with no surfaces, which can stretch and shear out of its plane. Its strain is counted from the stress-free cell's lattice in the same functional, with the shear that its dopants' order gives it, and is positive in tension. The electrode gives only its lattice, which is relaxed in that functional without spin. The misfit is between the two crystals' lattices, each averaged to its ideal phase's symmetry. Force constants are by central differences: along all 69 directions in PBEsol, and along the soft and polar ones (12 in r²SCAN+rVV10 and 14 in the LDA) in the others, with PBEsol's between the rest. Optical permittivities and Born charges are by perturbation theory, which VASP doesn't have for meta-GGAs. So each permittivity that is labelled r²SCAN+rVV10 has that functional's structure and forces, but PBEsol's optical part and Born charges on that structure. For fields of 1 MV/cm, the atoms are relaxed at fixed strain under the field's forces on their zero-field Born charges, with the symmetry that the field leaves. Gaps are on a finer mesh through Γ. A hybrid's is for the r²SCAN+rVV10 structure, as PBEsol's gap there plus the hybrid's change from it on a coarse mesh. The dielectric-dependent hybrid is PBE0 with its share of exact exchange set to 1 over PBEsol's mean optical permittivity there. In PBEsol the force constants and the relaxations in a field have a real-space grid twice as fine as the structure's, since the force on Zr is sensitive to it.", "definitions": "Permittivities are relative and at fixed strain, for one domain with classical ions at 0 K, and have no part from moving walls, hopping defects or carriers. a, b and c are the conventional axes of the ideal rutile structure, as this cell deforms them. Where it shears them, values along a, b and c are along the three perpendicular directions that lie nearest to them. A mean is a third of the trace. A numerical range is for every force constant being 0.1 eV/Å² stiffer or softer, and a permittivity is given as over a value where a direction that carries a dipole is too flat to resolve. The permittivity between two fields is the change in electric displacement over the change in field, each applied to the relaxed cell. An axis's soft mode is the lowest transverse vibration that gives at least a tenth of the ions' permittivity along it, or else the one that gives most. Where several give about a tenth, a slight change in the forces can change which that is. Even with no strain, a film's plane can split equal vibrations, and so their share. A negative frequency is an imaginary one. A polar distortion is one that allows a polarisation which the ions on their ideal sites wouldn't, and may be only a dopant's off-centring. Shifts are from the nearest ideal sites, less the anions' mean shift. Their polarisation has no part from the electrons, and includes that of the atoms that move around a dopant or vacancy, which isn't ferroelectricity. Space groups hold within 0.012 Å, and coordinations are Hoppe's effective ones. A cell's framework is the bonds of the cations on Ti's sites, up to 1.3 times each one's mean length. The cell counts as its phase while it keeps most of the ideal framework's bonds, gains few others, and keeps roughly its shape, so it may be tilted, distorted, or rebuilt around a dopant.", "known_errors": ["Against measurements, where the first method is judged by marks that were set beforehand. In these checks alone, a cell with any polar distortion counts as having a 1/ε of 0, since none of the measured crystals is ferroelectric.", "1/ε of rutile, anatase, SnO₂ and GeO₂ at room temperature, in r²SCAN+rVV10, PBEsol and the LDA: 7 values are off by a mean 27%, 31% and 21%, or with signs −23%, −31% and −19% (mark 20%). That misses.", "1/ε of rutile, titanates and BaZrO₃ under 50 K, in r²SCAN+rVV10, PBEsol and the LDA: 6 values are off by a mean 32%, 49% and 31%, or with signs −27%, −49% and −2.7% (mark 20%). That misses.", "1/ε between undoped oxides or their axes, in r²SCAN+rVV10, PBEsol and the LDA: 20 changes are off by 23%, 24% and 26% of their mean size (mark 50%); the sign is right in 20, 20 and 20 of 20 (mark 80%). That passes. Scored again afterwards, with each polar cell's own permittivity: 20 changes are off by 24%, 26% and 26% of their mean size; the sign is right in 20, 19 and 20 of 20.", "1/ε with doping or alloying, in rutile, perovskites and MgO, where Al in rutile has only a sign, in r²SCAN+rVV10, PBEsol and the LDA: 7 changes are off by 132%, 122% and 136% of their mean size (mark 50%); the sign is right in 8, 5 and 7 of 10 (mark 80%). That misses. Scored again afterwards, with each polar cell's own permittivity: 7 changes are off by 62%, 72% and 63% of their mean size; the sign is right in 8, 6 and 7 of 10.", "Anatase's soft mode under strain, with no measurement on strained rutile, in r²SCAN+rVV10, PBEsol and the LDA: 3 changes are off by 113%, 121% and 62% of their mean size (mark 50%); the sign is right in 3, 3 and 3 of 3 (mark 100%). That misses.", "SrTiO₃'s permittivity between ±1 MV/cm at room temperature, from a fit that is probably extrapolated, and which of two directions in rutile a field lowers more, in r²SCAN+rVV10, PBEsol and the LDA: 1 value is off by 39%, 54% and 17%, or with signs 39%, 54% and 17% (mark 30%); the sign is right in 1, 1 and 1 of 1 (mark 100%). That misses.", "Undoped oxides' soft modes at room temperature, in r²SCAN+rVV10, PBEsol and the LDA: 11 values are off by a mean 17%, 27% and 15%, or with signs −14%, −27% and −9% (mark 15%). That misses.", "Lattice constants from rutile to RuO₂, IrO₂ and SnO₂, in r²SCAN+rVV10, PBEsol and the LDA: 6 changes are off by 10%, 17% and 16% of their mean size (mark 20%); the sign is right in 6, 6 and 6 of 6 (mark 100%). That passes.", "Undoped oxides' lattice constants at room temperature, in r²SCAN+rVV10, PBEsol and the LDA: 12 values are off by a mean 0.2%, 0.3% and 1.2%, or with signs −0.2%, −0.3% and −1.2% (mark 0.5%). That passes.", "Undoped oxides' optical permittivity, which for the first method is PBEsol's on its structure, in r²SCAN+rVV10, PBEsol and the LDA: 7 values are off by a mean 15%, 16% and 15%, or with signs 15%, 16% and 15% (mark 10%). That misses.", "Undoped oxides' gaps, mostly optical ones, in HSE06, the dielectric-dependent hybrid, r²SCAN+rVV10, PBEsol and the LDA: 18 values are off by a mean 8%, 6%, 29%, 42% and 40%, or with signs −2.6%, 3.0%, −29%, −42% and −40% (mark 10%); 11 changes are off by 38%, 20%, 38%, 48% and 43% of their mean size (mark 50%); the sign is right in 10, 11, 10, 9 and 10 of 11 (mark 80%). That passes.", "Undoped rutile TiO₂ is much too soft here. Its permittivity in r²SCAN+rVV10 is about 270 along a and 440 along c, against a measured 90 and 167 at room temperature, and 115 and 251 at 4 K (Samara and Peercy). So it probably turns polar too readily with strain or dopants. In PBEsol even the stress-free crystal distorts, by its vibration at (½, ½, ¼), which the real one doesn't.", "A ferroelectric cell's permittivity is that of one frozen domain. So a dopant or strain that makes it more polar can lower it here, and yet raise it at room temperature, by bringing the Curie point nearer. No such permittivity has a check against measurements.", "A finer k-mesh moved a soft mode's force constant by up to 0.1 eV/Å² in rutile, anatase and SrTiO₃, which is about 3% of a permittivity of 100, and 30% of one of 1,000. Equivalent axes can differ by as much. Four cases were repeated whole on finer meshes, which moved their gaps by under 1%.", "In the first 63 repeats in Quantum ESPRESSO, with other potentials, PBEsol's 1/ε differed by a median 3%. Soft crystals differed more: KTaO₃'s permittivity was about 330 here and 2,500 there, and BaO's 109 and 75.", "A doped cell is one arrangement, and not an average over them. So the arrangement, and the cell's shape, can decide the sign of a change, and of a trend with the share.", "The learned potential slightly favours polar forms. Of the first 135 cells that were searched again from another seed, two ended lower, by 1 and 4 meV per formula unit. "], "doubts": ["Some of these results are doubtful; see the notes after them."], "static_permittivity_normal_to_the_film": {"r²SCAN+rVV10": 385, "PBEsol": 560, "LDA": 356}, "static_permittivity_along_a_b_c": {"r²SCAN+rVV10": [245, 148, 284], "PBEsol": [336, 170, 408], "LDA": [290, 167, 233]}, "mean_static_permittivity": {"r²SCAN+rVV10": 226, "PBEsol": 305, "LDA": 230}, "principal_static_permittivities": {"r²SCAN+rVV10": [122, 139, 417], "PBEsol": [121, 219, 570], "LDA": [115, 141, 434]}, "optical_permittivity_along_a_b_c": {"PBEsol on the r²SCAN+rVV10 structure": [7.18, 6.92, 8.16], "PBEsol": [7.1, 6.84, 8.11], "LDA": [7.26, 7.0, 8.22]}, "normal to the film": {"static_permittivity's_numerical_range": {"r²SCAN+rVV10": [322, 520], "PBEsol": [412, "no upper bound"], "LDA": [294, 530]}, "permittivity_between_fields_of_±1_MV_per_cm": {"r²SCAN+rVV10": 263, "PBEsol": 316, "LDA": 235}, "polarisation_gained_in_each_field_uC_per_cm2": {"r²SCAN+rVV10": [23.21, 23.21], "PBEsol": [27.91, 27.91], "LDA": [22.86, 18.54]}, "energy_stored_in_each_field_J_per_cm3": {"r²SCAN+rVV10": [8.24, 8.24], "PBEsol": [8.6, 8.6], "LDA": [7.17, 7.17]}}, "soft_mode_along_a_b_c_per_cm": {"r²SCAN+rVV10": [28, 47, 47], "PBEsol": [12, 12, 44], "LDA": [26, 43, 43]}, "its_share_of_the_ions'_permittivity": {"r²SCAN+rVV10": [0.13, 0.39, 0.3], "PBEsol": [0.33, 0.18, 0.48], "LDA": [0.16, 0.48, 0.22]}, "the_cell's_lowest_and_highest_optical_vibration_per_cm": {"PBEsol": [12, 833]}, "gap_eV": {"r²SCAN+rVV10": 2.34, "PBEsol": 1.97, "LDA": 1.94, "HSE06": 3.54, "dielectric-dependent hybrid": 3.2}, "dielectric-dependent_hybrid's_share_of_exact_exchange": 0.135, "space_group": {"r²SCAN+rVV10": "P-1", "PBEsol": "P-1", "LDA": "P1, with a polar distortion"}, "a_b_c_A": {"r²SCAN+rVV10": [4.628, 4.466, 3.008], "PBEsol": [4.632, 4.466, 2.999], "LDA": [4.595, 4.43, 2.976]}, "angles_deg": {"r²SCAN+rVV10": [90.0, 88.2, 90.6], "PBEsol": [89.9, 88.1, 90.7], "LDA": [90.0, 88.2, 90.5]}, "volume_per_formula_unit_A3": {"r²SCAN+rVV10": 31.07, "PBEsol": 31.0, "LDA": 30.27}, "mean_polar_shift_of_Ti_along_a_b_c_A": {"r²SCAN+rVV10": [0.0, 0.0, 0.0], "PBEsol": [0.0, 0.0, 0.0], "LDA": [-0.002, 0.006, -0.001]}, "polarisation_of_the_ions'_shifts_by_formal_charges_uC_per_cm2": {"r²SCAN+rVV10": 0.0, "PBEsol": 0.0, "LDA": 2.7}, "saddles_that_it_left": {"LDA": ["P-1, with a vibration of 35i per cm, for a gain of 0.09 meV per formula unit"]}, "as_a_film": {"normal_along_a_b_c": [0.54, 0.0, 0.84], "electrode's_a_c_A": {"r²SCAN+rVV10": [4.466, 3.106], "PBEsol": [4.466, 3.094], "LDA": [4.43, 3.077]}, "strain_of_a_c_that_sets_the_plane_percent": {"r²SCAN+rVV10": [-3.45, 3.8], "PBEsol": [-3.63, 3.79], "LDA": [-3.46, 3.96]}, "mean_stress_in_the_plane_GPa": {"r²SCAN+rVV10": -8.6, "PBEsol": -8.6, "LDA": -8.4}, "energy_over_the_stress-free_cell_meV_per_formula_unit": {"r²SCAN+rVV10": 39.0, "PBEsol": 42.3, "LDA": 37.6}}, "what_explains_them_in_r²SCAN+rVV10": {"by_element": {"Ti": {"mean_bond_A": 1.943, "shortest_bond_A": 1.886, "coordination": 5.9, "largest_shift_A": 0.11, "mean_PBEsol_born_charge_along_a_b_c_e": [6.37, 6.06, 7.35]}, "Zr": {"mean_bond_A": 2.056, "shortest_bond_A": 2.029, "coordination": 6.0, "largest_shift_A": 0.0, "mean_PBEsol_born_charge_along_a_b_c_e": [6.3, 5.92, 7.13]}, "O": {"largest_shift_A": 0.16, "mean_PBEsol_born_charge_along_a_b_c_e": [-3.18, -3.02, -3.66]}}, "framework's_bonds": {"ideal": 48, "lost": 0, "new": 0}, "valence_edge": {"over_the_mean_potential_at_the_oxygen_cores_eV": 122.7, "elements'_shares": {"O": 0.98}}, "conduction_edge": {"over_the_mean_potential_at_the_oxygen_cores_eV": 125.04, "elements'_shares": {"Ti": 0.94, "O": 0.05}}}, "changes": {"from": "rutile TiO₂ with 1 Zr for Ti in 8 formula units, stress-free", "1000 over the mean static permittivity": {"r²SCAN+rVV10": -0.9, "PBEsol": -1.0, "LDA": -1.3, "methods_agree_on_the_sign": "yes"}, "the gap, in eV": {"r²SCAN+rVV10": 0.0, "PBEsol": -0.02, "LDA": 0.0, "HSE06": 0.01, "dielectric-dependent hybrid": -0.03, "methods_agree_on_the_sign": "too close to tell"}}, "r²SCAN+rVV10_structure": {"cell_A": [[4.601, 4.443, -0.103], [4.653, -4.489, -0.103], [-4.948, 0.017, -5.904]], "fractional_positions": {"Ti": "0.3806 0.8944 0.7595; 0.8694 0.3556 0.7405; 0.2503 0.2600 0.5024; 0.6250 0.1250 0.2500; 0.9997 0.9900 0.9976; 0.7527 0.7380 0.5032; 0.4973 0.5120 0.9968", "Zr": "0.1250 0.6250 0.2500", "O": "0.3833 0.1786 0.7464; 0.3631 0.5729 0.7499; 0.0574 0.7689 0.5175; 0.4625 0.7498 0.5225; 0.1121 0.3130 0.2520; 0.1379 0.9370 0.2480; 0.1926 0.4811 0.9825; 0.8667 0.0714 0.7536; 0.8869 0.6771 0.7501; 0.5509 0.2579 0.4936; 0.9451 0.2372 0.4975; 0.6334 0.4296 0.2483; 0.3049 0.0128 0.0025; 0.6991 0.9921 0.0064; 0.6166 0.8204 0.2517; 0.7875 0.5002 0.9775"}}, "notes_on_the_results": {"doubts": ["In r²SCAN+rVV10, PBEsol and the LDA a vibration that carries a dipole is so soft that the static permittivity normal to the film is uncertain by more than 20%.", "The cell has a polar distortion in the LDA but not in r²SCAN+rVV10 and PBEsol, so their static permittivities lie on opposite sides of a polar instability.", "The dopants have one of several orientations to the film, the same at every strain. In the stress-free cell, PBEsol's permittivity is 246 normal to this plane, and 246 to 314 over the planes that are equivalent without dopants or distortions.", "In the LDA the cell is polar, so its permittivity may be a frozen ferroelectric's, and far from that at room temperature.", "In PBEsol a vibration is so flat that the space group, and the directions of any tilts or polarisation, aren't settled."]}, "run_times": ["a search with the learned potential PET-MAD, 3 runs (12 to 24 atoms): 31 to 118 s each on 16 vCPUs (AMD EPYC, Intel Xeon).", "PBEsol relaxation in VASP, 6 runs (12 to 24 atoms): 158 to 417 s each on 16 vCPUs (AMD EPYC).", "PBEsol forces on displaced atoms in VASP, 20 runs (24 atoms): 664 to 2,348 s each on 16 vCPUs (AMD EPYC, Intel Xeon).", "r²SCAN+rVV10 relaxation in VASP, 3 runs (12 to 24 atoms): 988 to 1,074 s each on 16 vCPUs (AMD EPYC).", "PBEsol permittivity and Born charges by perturbation theory in VASP, 3 runs (24 atoms): 968 to 1,384 s each on 16 vCPUs (AMD EPYC, Intel Xeon).", "r²SCAN+rVV10 forces on displaced atoms in VASP, 9 runs (24 atoms): 366 to 957 s each on 16 vCPUs (AMD EPYC, Intel Xeon).", "r²SCAN+rVV10 relaxation under constant forces in VASP, 3 runs (24 atoms): 1,152 to 1,314 s each on 16 vCPUs (AMD EPYC).", "r²SCAN+rVV10 levels on a fine mesh in VASP (24 atoms): 522 s on 16 vCPUs (AMD EPYC).", "PBEsol relaxation under constant forces in VASP, 2 runs (24 atoms): 1,001 to 1,283 s each on 16 vCPUs (AMD EPYC).", "PBEsol levels on a fine mesh in VASP, 3 runs (24 atoms): 282 to 327 s each on 16 vCPUs (AMD EPYC).", "LDA relaxation in VASP, 4 runs (12 to 24 atoms): 389 to 724 s each on 16 vCPUs (AMD EPYC).", "LDA forces on displaced atoms in VASP, 8 runs (24 atoms): 224 to 1,033 s each on 16 vCPUs (AMD EPYC).", "LDA permittivity and Born charges by perturbation theory in VASP (24 atoms): 957 s on 16 vCPUs (AMD EPYC).", "LDA relaxation under constant forces in VASP, 2 runs (24 atoms): 480 to 723 s each on 16 vCPUs (AMD EPYC, Intel Xeon).", "LDA levels on a fine mesh in VASP (24 atoms): 261 s on 16 vCPUs (AMD EPYC).", "HSE06 single point in VASP, 2 runs (24 atoms): 568 to 707 s each on 32 vCPUs (AMD EPYC).", "dielectric-dependent hybrid single point in VASP (24 atoms): 477 s on 32 vCPUs (AMD EPYC)."]}